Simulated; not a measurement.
{"formula": "Mg2Pd4Cu3", "space_group": "C2/m", "property": "optical response and colour of a metal", "method": {"name": "r²SCAN", "program": "dft", "known_error": "In our tests on 21 metals, its reflectance near 633 nm missed the measured one by 4 percentage points in the median, but by 19 to 28 in copper, TiN and AuAl₂, and in an earlier test by 38 in VN."}, "notes": ["The spectrum is that of independent particles, without local fields or spin–orbit coupling. The free electrons' damping isn't calculated, but taken as 0.1 eV. The transitions between bands are smeared by 0.1 eV, and their lifetimes, which would smooth peaks and dips, are left out.", "A reflectance is a flat surface's at normal incidence, and the colour is that of its mirror reflection in daylight. They and ε are means over polarisations. The film is free-standing and has that mean ε, and the sunlight is AM1.5G. The sphere is far smaller than the wavelength, and a value for a range is a mean over photon energy.", "r²SCAN puts the filled d bands of Cu too high, so any transitions from them begin too low, in a true metal by some tenths of an eV.", "The lowest plasmon is taken as the first energy at which ε₁ rises through zero with an ε₂ under 2, or under 5 if that zero is sharp."], "structure": {"cell": {"a": 8.217, "b": 3.947, "c": 8.076, "beta": 104.43}, "sites": [["Mg", "4i", 0.3228, 0, 0.7772], ["Pd", "4i", 0.0175, 0, 0.339], ["Pd", "4i", 0.3394, 0, 0.1134], ["Cu", "2a", 0, 0, 0], ["Cu", "4i", 0.344, 0, 0.4483]], "relaxed_in": "r²SCAN", "starting_structure": "a calculated one from the Alexandria database"}, "values": {"unscreened_plasma_energy_of_free_electrons_eV": 5.82, "least_unscreened_plasma_energy_over_polarisations_eV": 5.21, "polarisation_of_plasmon_and_onset": "in the direction in which the crystal conducts best", "lowest_plasmon_eV": null, "interband_onset_eV": null, "reflectance_percent": {"450 nm": 55, "550 nm": 59, "633 nm": 62, "650 nm": 63}, "permittivity_at_633_nm": {"ε1": -8.1, "ε2": 15}, "interband_ε2": {"0.5 eV": 71, "0.75 eV": 28, "1 eV": 22, "1.25 eV": 19, "1.5 eV": 18, "2 eV": 14, "3 eV": 8.8, "5 eV": 6.1}, "plasmonic_quality_−ε1/ε2_at_633_nm": 0.55, "colour_CIELAB": {"L*": 81, "a*": 0, "b*": 4, "C*": 4}, "sunlight_absorbed_by_an_opaque_piece_percent": 32, "daylight_through_a_10_nm_film_percent": 31, "width_of_hyperbolic_range_eV": 0.0, "absorption_of_a_small_sphere_in_water_um2_per_um3": {"400 to 700 nm": 23, "700 to 1350 nm": 5.1}, "mean_interband_ε2_from_800_to_2500_nm": 27}, "ground_state": {"method": "r²SCAN", "program": "dft", "energy_above_hull_meV_per_atom": 58, "magnetic_order": "none"}, "notes_on_the_results": {"notes": ["The free electrons' plasma energy is 5.82 eV (6.7 at 30° from a, 5.5 at 44° from c and 5.2 along b). The plasmon is given for light polarised in the direction in which the crystal conducts best. That polarisation's ε₁ first rises through zero at 7.45 eV, but with an ε₂ of 2.4 that is too damped to count as a plasmon. With such a loss a zero counts only if its width is under a fifth of its energy, and this one's width is 4.88 eV. That polarisation has no plasmon up to 24 eV.", "For light polarised in the direction in which the crystal conducts best, the ε₂ of the transitions between bands is already over 1 at 0.3 eV, the lowest energy that is looked at, so no onset is given.", "At 633 nm, depending on the polarisation, the reflectance runs from 61 to 63%, a contrast of 3 points by the unrounded values.", "The absorption of a small sphere of it in water has no strong, clear peak between 0.5 and 5 eV, but rises to 81 μm² per μm³ by 5 eV. The sphere's plasmon needs ε₁ near −3.5 and a small ε₂.", "From 4.60 eV to 4.75 eV, ε₁ is negative for one polarisation and positive for another, and that is the widest of several such stretches. But to count as hyperbolic it has to be larger in size than ε₂ in both, and no such range is 0.05 eV wide. Within that stretch it comes nearest at 4.68 eV, where ε is −1.6 + 5.9i at 21° from a and 0.31 + 6.1i at 36° from c."]}, "run_times": {"this_property": ["r²SCAN single point with independent-particle optics (9 atoms, 576 k-points, 144-point k-mesh for the optics, 136 bands, k·p interpolation between the k-points): 51 s on 16 vCPUs (AMD EPYC)."]}}